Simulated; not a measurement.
{"formula": "Bi7Ta3O18", "space_group": "P1", "property": "surface energy and band edges", "of": {"face": "(1 0 -1)", "terminations": ["half a plane of O, with 2 O at 0.21 Å and 4 O at 1.33 Å beneath it as cut", "half a plane of O, with 4 O at 0.21 Å beneath it as cut"]}, "method": {"name": "r²SCAN on a slab", "program": "dft"}, "notes": ["The cut leaves half of one plane on each side, and a face that ends in a whole plane can have very different values.", "The slab's two sides differ, so its energy and stress are their means, and any pair of numbers is in the order of the terminations.", "The slab is bare and stoichiometric. A learned potential (PET-OMat) chose its cut.", "The values leave out spin–orbit coupling.", "The remaining notes are on the crystal's structure and ground state.", "With spin–orbit coupling a gap in r²SCAN is usually too narrow, so it needn't be nearer the real one than the gap without."], "caution": "Some of these results are doubtful; see the notes after them.", "values": {"mean_surface_energy_J_per_m2": null, "ionisation_energy_eV": null, "electron_affinity_eV": null}, "structure": {"cell": {"a": 6.655, "b": 7.613, "c": 16.687, "alpha": 103.15, "beta": 94.23, "gamma": 90.06}, "sites": [["Bi", "1a", 0, 0, 0], ["Bi", "1a", 0.0025, 0.4811, 0.9764], ["Bi", "1a", 0.132, 0.0336, 0.5845], ["Bi", "1a", 0.1297, 0.5413, 0.6197], ["Bi", "1a", 0.2998, 0.9045, 0.7992], ["Bi", "1a", 0.3573, 0.3889, 0.7959], ["Bi", "1a", 0.4681, 0.7556, 0.016], ["Bi", "1a", 0.4751, 0.2534, 0.0173], ["Bi", "1a", 0.6162, 0.8046, 0.616], ["Bi", "1a", 0.6292, 0.2927, 0.5884], ["Bi", "1a", 0.669, 0.0984, 0.2009], ["Bi", "1a", 0.7206, 0.5939, 0.1897], ["Bi", "1a", 0.9013, 0.7033, 0.4116], ["Bi", "1a", 0.9587, 0.2159, 0.4048], ["Ta", "1a", 0.1915, 0.8427, 0.188], ["Ta", "1a", 0.1952, 0.341, 0.1902], ["Ta", "1a", 0.418, 0.4611, 0.4167], ["Ta", "1a", 0.4237, 0.9566, 0.4119], ["Ta", "1a", 0.828, 0.6462, 0.7936], ["Ta", "1a", 0.8334, 0.1417, 0.7908], ["O", "1a", 0.1228, 0.579, 0.7598], ["O", "1a", 0.1276, 0.1781, 0.7781], ["O", "1a", 0.1179, 0.505, 0.434], ["O", "1a", 0.1239, 0.9272, 0.4443], ["O", "1a", 0.1348, 0.5978, 0.2007], ["O", "1a", 0.1625, 0.3143, 0.0606], ["O", "1a", 0.1655, 0.739, 0.0616], ["O", "1a", 0.2421, 0.0777, 0.1605], ["O", "1a", 0.2882, 0.8222, 0.6656], ["O", "1a", 0.303, 0.9275, 0.2993], ["O", "1a", 0.3086, 0.9812, 0.9652], ["O", "1a", 0.3179, 0.3677, 0.2978], ["O", "1a", 0.316, 0.4717, 0.9347], ["O", "1a", 0.333, 0.3243, 0.6473], ["O", "1a", 0.3575, 0.2192, 0.4375], ["O", "1a", 0.4568, 0.9779, 0.5372], ["O", "1a", 0.4601, 0.563, 0.5369], ["O", "1a", 0.4711, 0.6983, 0.3952], ["O", "1a", 0.4912, 0.3664, 0.156], ["O", "1a", 0.4913, 0.7872, 0.1577], ["O", "1a", 0.5472, 0.1005, 0.8026], ["O", "1a", 0.553, 0.7032, 0.8035], ["O", "1a", 0.6449, 0.0378, 0.0725], ["O", "1a", 0.6947, 0.0068, 0.4012], ["O", "1a", 0.6992, 0.4034, 0.4058], ["O", "1a", 0.7378, 0.5294, 0.0644], ["O", "1a", 0.7766, 0.5397, 0.6687], ["O", "1a", 0.7744, 0.1382, 0.6723], ["O", "1a", 0.798, 0.41, 0.8208], ["O", "1a", 0.8812, 0.7813, 0.5385], ["O", "1a", 0.8872, 0.8817, 0.764], ["O", "1a", 0.9038, 0.1604, 0.912], ["O", "1a", 0.9113, 0.8939, 0.197], ["O", "1a", 0.9153, 0.2987, 0.2016], ["O", "1a", 0.9311, 0.7474, 0.9066], ["O", "1a", 0.9693, 0.2572, 0.533]], "relaxed_in": "r²SCAN", "starting_structure": "a measured one from the Crystallography Open Database", "slab": {"atoms": 168, "thickness_A": 18.9, "surface_cell": {"a": 7.61, "b": 17.5, "gamma": 102.5}}}, "ground_state": {"method": "r²SCAN", "program": "dft", "energy_above_hull_meV_per_atom": 3, "magnetic_order": "none"}, "notes_on_the_results": {"notes": ["As cut, the slab has an electric field inside, from a polar cut or from charge that passes between its sides, and it wasn't relaxed. Another termination of this face needn't have one. Such a field tilts a slab's levels, and makes its energy depend on its thickness. So its figures are unreliable, and none is given as a value.", "The cut breaks 7.7 Bi–O (2.21 to 2.67 Å) and 2.3 Ta–O (1.92 to 2.13 Å) bonds per nm², besides 3.8 Bi–O (2.70 to 2.93 Å) contacts, for the two new faces together.", "The remaining notes are on the crystal's structure and ground state.", "The ground state's band edges weren't searched for again with spin–orbit coupling, so its gap with that may be too wide.", "Without spin–orbit coupling, a wide gap in r²SCAN of an oxide of Bi is typically within about 10% of the measured edge of absorption."], "on_the_method": {"known_error": "None applies, since it gives no value."}}, "run_times": {"this_property": ["The learned potential PET-OMat, first guess at the structure, which DFT may not use (56 atoms): 16 s on 4 vCPUs (Intel Xeon).", "The learned potential PET-OMat, screening and relaxations of candidate slabs, 6 runs: from 3.8 min (at most 128 atoms, 1 face) to 25 min (at most 128 atoms, 9 faces) on 16 vCPUs, summing to 53 min.", "r²SCAN single point, 32 runs: from 24 s (56 atoms, 32 k-points) to 23 min (168 atoms, 32 k-points, cell with vacuum) on 16 vCPUs, summing to 4.4 h.", "r²SCAN single point, 2 runs (56 atoms, 24 k-points): 2.2 to 3.5 min each on 4 vCPUs (Intel Xeon).", "r²SCAN relaxation in a fixed cell, 2 runs (3 k-points, cell with vacuum): 4.0 min (112 atoms, 10 steps) and 9.8 min (168 atoms, 20 steps) on 16 vCPUs (Intel Xeon).", "r²SCAN single point with band energies, 3 runs: from 19 s (56 atoms, 9 k-points, bands at 1 k-point) to 6.6 min (168 atoms, 8 k-points, bands at 17 k-points, cell with vacuum) on 16 vCPUs, summing to 7.4 min.", "HSE06 single point with band energies (56 atoms, 9 k-points, bands at 3 k-points): 2.2 min on 32 vCPUs (Intel Xeon).", "Together these used 92 vCPU-hours.", "These runs were for 11 cuts of its faces together."]}}